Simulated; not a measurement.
{"formula": "K3Fe2Cl9", "space_group": "P-3m1", "property": "orbital make-up of the electronic states", "method": {"name": "r²SCAN+U+rVV10 (U = 2.5 eV on Fe), with Löwdin's projections of the states", "program": "our DFT code", "known_error": "In our tests on eleven compounds of Cr to Ni, VASP's U, which acts on other orbitals than our DFT code's, gave the d states 1 to 9 points more of the valence edge, in one made the lowest empty state another band's, and moved the d states' centre up by up to 0.4 eV and the anion's p down by up to 0.6 in the five where those were compared, while another choice of orbitals often changes a share by 10 to 60% of itself."}, "notes": ["Our DFT code projects the states on free atoms' orbitals, made orthogonal by Löwdin's method, and our own script averages over energy, so counts and shares are approximate.", "A shell's centre is the mean energy of the middle 80% of its filled states, over all its element's atoms, and its marks are the means around their 10% and 90% points. Its count includes its share of the bonds, so a formally empty shell has one too.", "Energies are from the valence-band top, and states are counted down to −12 eV, or −17 for K 3p and Cl 3p. A shell may have gaps between its marks, so its centre is a mean and needn't be a level. Weight in a distant band can pull a mark far out, and the centre too.", "The U lowers the filled states of the shell that it acts on and raises the empty ones, so these figures depend on its size.", "The shares of the highest filled and the lowest empty state are means over any states that are degenerate with them. Those within 0.3 eV can differ, since a flatter band nearby can outweigh that state.", "The rest of the states lies in shells that aren't named, such as most elements' outer s, or in no orbital, as between the atoms. Most metals' empty p shells aren't projected on, so their neighbours' counts and shares take in part of that weight.", "The remaining notes are on the crystal's structure and ground state.", "In our tests on five chlorides and bromides, the gap in r²SCAN with a U was up to 1.5 eV too narrow.", "r²SCAN+U+rVV10 can choose the wrong magnetic order, or give one to a crystal that really has none."], "values": {"filled_shells": {"K 3p": {"electrons_per_atom": 6.0, "centre_eV": -11.59, "lower_mark_eV": -11.6, "upper_mark_eV": -11.5}, "Fe 3d": {"electrons_per_atom": 5.8, "centre_eV": -5.7, "lower_mark_eV": -6.3, "upper_mark_eV": -1.8}, "Cl 3p": {"electrons_per_atom": 5.6, "centre_eV": -1.58, "lower_mark_eV": -3.5, "upper_mark_eV": -0.3}}, "shares_within_0.3_eV_of_the_valence_band_top_percent": {"Cl 3p": 96, "Fe 3d": 3, "the rest": 1}, "shares_within_0.3_eV_of_the_conduction_band_bottom_percent": {"Fe 3d": 85, "Cl 3p": 13, "the rest": 2}, "shares_of_the_highest_filled_state_percent": {"Cl 3p": 97, "Fe 3d": 3, "the rest": 1}, "shares_of_the_lowest_empty_state_percent": {"Fe 3d": 73, "Cl 3p": 20, "the rest": 7}}, "structure": {"cell": {"a": 6.837, "c": 8.457}, "sites": [["K", "1a", 0, 0, 0], ["K", "2d", "1/3", "2/3", 0.344], ["Fe", "2d", "1/3", "2/3", 0.8145], ["Cl", "3e", 0.5, 0, 0], ["Cl", "6i", 0.1689, 0.8311, 0.6748]], "relaxed_in": "r²SCAN+U+rVV10 (U = 2.5 eV on Fe)", "starting_structure": "a calculated one from the Alexandria database"}, "ground_state": {"method": "r²SCAN+U+rVV10", "program": "our DFT code", "energy_above_hull_meV_per_atom": 2, "magnetic_order": "antiferromagnetic"}, "notes_on_the_results": {"notes": ["The highest energy at which K 3p holds most of the states is −11.48 eV, and the next band begins 5.10 eV above that."]}, "run_times": {"this_property": ["Our DFT code, r²SCAN+U+rVV10 single point with density of states (14 atoms, 75 k-points, 700-point k-mesh for the density of states, spin-polarised): 1.8 min on 16 vCPUs (Intel Xeon)."]}}